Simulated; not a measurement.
{"formula": "La6Rh4Pd", "space_group": "I-42m", "property": "orbital make-up of the electronic states", "method": {"name": "r²SCAN, with Löwdin's projections of the states", "program": "our DFT code", "known_error": "In our tests on 61 crystals, our DFT code and VASP agreed within 0.05 eV on a centre and 1 point on a share nine times in ten, but another choice of orbitals often changes a share by 10 to 60% of itself, and typically moves a centre by 0.1 eV, or by 0.3 for an early metal's d and 0.7 for a metal's p."}, "notes": ["Our DFT code projects the states on free atoms' orbitals, made orthogonal by Löwdin's method, and our own script averages over energy, so counts and shares are approximate.", "A shell's centre is the mean energy of the middle 80% of its filled states, over all its element's atoms, and its marks are the means around their 10% and 90% points. Its count includes its share of the bonds, so a formally empty shell has one too.", "Energies are from the Fermi level, and states are counted down to −12 eV, or −17 for La 5d. A shell may have gaps between its marks, so its centre is a mean and needn't be a level. Weight in a distant band can pull a mark far out, and the centre too.", "Densities of states are of both spins, and are converged to about 5%, except beside narrow peaks and in dips. Those at the Fermi level are averaged over about 0.1 eV, so beside a steep edge they take in its tail.", "The rest of the states lies in shells that aren't named, such as most elements' outer s, or in no orbital, as between the atoms. Most metals' empty p shells aren't projected on, so their neighbours' counts and shares take in part of that weight.", "The d shell of La is wide enough to take in part of the neighbours' states, so its weight in the filled states and at the Fermi level can be too high.", "The f shell of La is empty in the free atom, so its count is mixed in from other states, and its weight in the filled states and at the Fermi level depends much on the projection."], "structure": {"cell": {"a": 5.818, "c": 16.627}, "sites": [["La", "4c", 0, 0.5, 0], ["La", "8i", 0.2334, 0.2334, 0.3225], ["Rh", "8i", 0.225, 0.225, 0.1405], ["Pd", "2a", 0, 0, 0]], "relaxed_in": "r²SCAN", "starting_structure": "a calculated one from the Alexandria database"}, "values": {"filled_shells": {"La 5d": {"electrons_per_atom": 2.1, "centre_eV": -2.11, "lower_mark_eV": -3.7, "upper_mark_eV": -0.4}, "La 4f": {"electrons_per_atom": 0.2, "centre_eV": -2.0, "lower_mark_eV": -3.3, "upper_mark_eV": -0.5}, "Rh 4d": {"electrons_per_atom": 8.4, "centre_eV": -2.34, "lower_mark_eV": -3.2, "upper_mark_eV": -1.6}, "Pd 4d": {"electrons_per_atom": 9.2, "centre_eV": -3.69, "lower_mark_eV": -4.2, "upper_mark_eV": -2.1}}, "states_at_the_fermi_level_per_eV_per_atom": 0.59, "mean_states_per_eV_per_atom_in_ranges_from_the_fermi_level": {"−1.5 to 0 eV": 0.58, "−0.3 to 0 eV": 0.44, "0 to 0.3 eV": 0.68, "0 to 1.5 eV": 1.03}, "shares_at_the_fermi_level_percent": {"La 5d": 60, "Rh 4d": 10, "La 4f": 6, "Pd 4d": 2, "the rest": 23}, "states_at_the_fermi_level_per_eV_per_atom_of_its_element": {"La 5d": 0.65, "La 4f": 0.063, "Rh 4d": 0.16, "Pd 4d": 0.11}}, "ground_state": {"method": "r²SCAN", "program": "our DFT code", "energy_above_hull_meV_per_atom": 88, "magnetic_order": "none"}, "notes_on_the_results": {"notes": ["Within 1.5 eV of the Fermi level the density of states, per eV and atom and averaged over about 0.1 eV, is highest (1.61) at +1.30 eV. Within 1.5 eV of the Fermi level it is lowest (0.38) at −1.00 eV."]}, "run_times": {"this_property": ["Our DFT code, r²SCAN single point with density of states (11 atoms, 7×7×7 k-mesh, 12×12×12 k-mesh for the density of states): 40 s on 16 vCPUs (AMD EPYC)."]}}